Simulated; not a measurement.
{"formula": "Gd2GeO4(CO3)", "space_group": "P-1", "property": "refractive index and optical absorption", "method": {"name": "r²SCAN by independent particles, moved to HSE06's gap, without excitons, local fields, phonons or spin–orbit coupling", "program": "dft", "known_error": "We have no test on magnets, and in our tests on 54 other crystals with direct gaps over 1.2 eV, it missed the refractive index measured below the gap by 3% on average."}, "notes": ["In a magnet one shift for all transitions is crude, and those within an ion's own shell, which colour many such crystals, are missing. r²SCAN misplaces the f levels of Gd, so the transitions from or to them are unreliable.", "The onsets share the error of HSE06's gap. In our tests on 19 crystals other than halides to which it gave over 6 eV, HSE06 missed the measured gap, mostly an edge of absorption, by 0.65 eV on average, and was usually too narrow.", "The remaining notes are on the crystal's structure and ground state.", "The gap in r²SCAN is typically 20 to 30% too narrow, by our tests.", "r²SCAN can choose the wrong magnetic order, or give one to a crystal that really has none."], "structure": {"cell": {"a": 6.635, "b": 6.755, "c": 6.827, "alpha": 96.85, "beta": 116.13, "gamma": 92.39}, "sites": [["Gd", "2i", 0.2432, 0.3304, 0.3143], ["Gd", "2i", 0.2508, 0.0877, 0.7984], ["Ge", "2i", 0.2388, 0.8398, 0.2576], ["C", "2i", 0.3059, 0.5896, 0.7696], ["O", "2i", 0.0326, 0.2524, 0.9447], ["O", "2i", 0.1612, 0.7142, 0.7551], ["O", "2i", 0.1626, 0.0244, 0.4156], ["O", "2i", 0.2356, 0.4064, 0.6692], ["O", "2i", 0.3783, 0.6613, 0.4144], ["O", "2i", 0.3929, 0.9788, 0.1595], ["O", "2i", 0.4823, 0.3549, 0.1222]], "relaxed_in": "r²SCAN", "starting_structure": "a guess, made by putting other elements into another crystal's structure, and relaxing or resizing it with learned potentials"}, "values": {"refractive_index_at_long_wavelengths": 1.82, "electronic_permittivity": 3.29, "refractive_index_at_589_nm": 1.84, "refractive_index_at_589_nm_by_polarisation": {"at 11° from c": 1.79, "at 25° from b": 1.85, "at 38° from a": 1.87}, "birefringence_at_long_wavelengths": 0.074, "birefringence_at_589_nm": 0.077, "abbe_number": 59, "onset_of_direct_absorption_at_1_per_μm_eV": 6.2, "onset_above_band_gap_eV": 0.07, "onset_of_direct_absorption_at_10_per_μm_eV": 7.12, "direct_absorption_at_589_nm_per_μm": 0, "efficiency_of_an_ideal_solar_cell_0.5_μm_thick_by_direct_absorption_percent": 0.0}, "ground_state": {"method": "r²SCAN", "program": "dft", "energy_above_hull_meV_per_atom": 0, "magnetic_order": "antiferromagnetic"}, "notes_on_the_results": {"notes": ["Every transition is moved up by 1.75 eV, which makes the least direct gap 6.13 eV, as in HSE06. That is also its band gap.", "The transition across r²SCAN's least direct gap, at Γ, is forbidden or nearly so: its Kane energy 2|p|²/m is under 0.01 eV. The first transition at that point whose mean Kane energy is 1 eV or more lies 1.26 eV higher.", "The polarisations' onsets lie close together: their spread, from where one reaches 1 per μm to where all do, is 0.07 eV.", "Up to 13 eV, the mean ε₂, smoothed by 0.1 eV, has a peak of 4.7 at 9.4 eV."]}, "run_times": {"this_property": ["HSE06 single point with band energies (22 atoms, 3×3×3 k-mesh, bands at 9 k-points, spin-polarised): 3.0 min on 16 vCPUs (Intel Xeon).", "r²SCAN single point with independent-particle optics (22 atoms, 168 k-points, 205 bands, k·p interpolation between the k-points, spin-polarised): 5.3 min on 16 vCPUs (Intel Xeon).", "r²SCAN single point with independent-particle optics (22 atoms, 168 k-points, 1 k-point for the optics, 85 empty bands, spin-polarised): 6.4 min on 16 vCPUs (Intel Xeon).", "Together these used 3.9 vCPU-hours."]}}